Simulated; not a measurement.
{"material": "amorphous SiO₂/largely crystalline HfO₂ with an oxide layer of 75% Yb and 25% Sr", "family": "dipole layers between amorphous silica and largely crystalline hafnia", "design": {"dopant": "Yb", "codopant": "Sr", "share": 25}, "added_cations_1e14_per_cm2": {"Sr": 1.81, "Yb": 5.44}, "method": "Learned potentials made this structure. NEP89 quenched the two films, and PET-MAD relaxed them, and then, with every mass set to 25 u, melted the middle of the stack at 5000 K, held it at 3200 K for 4.5 ps, cooled it to 1400 K in 9 ps and then to 100 K, and relaxed it. r²SCAN in VASP at 420 eV (PAW, Γ point, dipole correction) then relaxed it for up to 12 steps, towards 0.12 eV/Å. Atoms tagged 0 stayed where the potentials put them, and those tagged 2 moved as one body. A threshold shift is the vacuum step of a blank, which is the same stack with a layer of HfO₂, less this stack's. The learned potential is poor for open 4f shells, so it melted Lu in place of Yb, and only the DFT relaxation tells the two apart. There Yb is trivalent, with its 4f electrons held in the core, so their levels are left out of the gap. Our DFT code has no PAW file of Eu, Gd or Yb with 4f in the core, so VASP calculated these cells. The undoped ones are our DFT code's.", "check_against_measurements": "This method missed its check: for six elements, differences between mean shifts were 0.32 V off, where 0.25 was allowed and predicting no change gives 0.44. That supports a large change's direction, and not its size. The other quantities are unchecked. Measured with Sr alone, in other stacks: the most negative of five caps of unknown dose (Kirsch et al., Applied Physics Letters, 2008), whose shifts were 0.25 to 0.6 V in size (Sivasubramani et al., VLSI Symposium 2007). No measured shift was compared for Yb.", "limits": "There is no silicon channel, gate metal or fixed charge, and the layer was put at the interface by hand. The potentials have no explicit long-range electrostatics. PET-MAD's energies favour large dipoles more than r²SCAN's do, so it probably exaggerates differences between layers. The slab's free faces can set its gap. The melt's height is fixed by an assumed volume for each oxide, which the added thickness mostly repeats.", "note": "This is one small glass. Its step scatters from glass to glass by 0.6 to 1.2 V, depending on the layer, so only the mean of many is a prediction. A state's shares are of its weight inside VASP's PAW spheres, and another division would give other shares.", "zero_of_the_shifts": "The blank only adds HfO₂ to HfO₂, which should shift nothing, yet its vacuum step lies 0.26 ± 0.05 V from that of the stack with no layer, for an unknown cause. So the zero of these shifts is unsure by about that much, and those from the blank were mostly more negative than the measured ones.", "threshold_shift_of_all_cells_V": {"mean": -0.468, "standard_error": 0.078, "cells": 127, "mean_from_the_stack_with_no_layer": -0.205}, "r2SCAN": {"vacuum_step_hafnia_less_silica_eV": -0.359, "slab_gap_eV": 4.424, "highest_filled_state_shares": {"O": 0.92, "Si": 0.0, "Hf": 0.05, "Sr": 0.0, "Yb": 0.02}, "lowest_empty_state_shares": {"O": 0.41, "Si": 0.21, "Hf": 0.02, "Sr": 0.01, "Yb": 0.35}, "threshold_shift_V": -1.564, "largest_force_left_eV_per_angstrom": 0.163, "dopants": {"Sr": {"effective_coordination_number": 4.21, "oxygen_bond_angstrom": 2.479, "share_of_its_oxygens_on_Si": 0.56, "share_of_its_oxygens_on_Hf": 0.67}, "Yb": {"effective_coordination_number": 4.52, "oxygen_bond_angstrom": 2.156, "share_of_its_oxygens_on_Si": 0.65, "share_of_its_oxygens_on_Hf": 0.46}}, "Si_O_Si_bridges": 37, "oxygens_on_one_Si": 22, "O_O_bonds": 0}, "structure_from_the_learned_potentials": {"cell_angstrom": [10.5, 10.5, 29.0], "elements": "O O O O O Si O Si O O O O Si O Si O Si O Si O O O O Si O Si Si Si O Si O O O Si O Si Si O Si Si O O Si O O Si O Si O O O O O O O Si Si O O O O Si O O O O O O Si O O Si O O O O Hf O Hf Hf Hf Hf O O O O O O O Hf O O O O O O Hf O Hf Hf O O O O O O Hf O O O O Hf O Hf O O O Hf O Hf O O O O Hf O O O O O Hf Hf Hf O O Hf Hf O O Hf O Hf Hf Hf Sr O O O O Sr Yb O Yb Yb O Yb O O Yb Yb O O O", "tags": "1110100010101001100111111110100100011111110100100011001110100000010000101121112222212122212111212212111121221121212122222211221222121111121121121111111111111111111", "positions_angstrom": [[2.443, 5.654, 20.105], [6.157, 6.736, 16.219], [4.871, 8.913, 14.018], [7.817, 4.798, 7.946], [10.259, 5.431, 12.541], [1.522, 1.25, 6.196], [5.402, 3.393, 7.69], [4.64, 0.647, 6.327], [8.059, 1.895, 11.714], [2.52, 8.545, 5.376], [4.118, 4.368, 9.788], [1.077, 5.396, 6.676], [5.833, 10.296, 9.065], [9.558, 6.74, 7.908], [8.636, 4.002, 6.79], [0.935, 2.062, 9.909], [7.47, 7.691, 16.271], [3.071, 0.876, 6.082], [10.462, 2.067, 8.549], [2.166, 3.745, 17.686], [2.468, 7.969, 9.998], [2.704, 10.365, 9.058], [4.153, 6.395, 11.601], [0.175, 5.783, 11.078], [3.066, 1.258, 11.183], [1.33, 8.499, 11.139], [7.098, 1.641, 13.015], [1.106, 8.886, 6.093], [6.743, 0.088, 13.34], [4.436, 5.568, 5.694], [0.708, 10.421, 5.633], [8.331, 9.934, 10.835], [4.964, 9.688, 5.693], [10.241, 6.297, 6.488], [1.336, 2.779, 5.59], [7.962, 2.686, 15.724], [3.296, 5.149, 11.152], [7.064, 9.538, 8.375], [2.503, 4.355, 16.186], [1.898, 0.726, 10.213], [9.726, 5.136, 9.882], [7.718, 6.868, 9.659], [2.011, 4.146, 6.222], [2.171, 8.495, 12.473], [1.316, 8.785, 7.72], [4.153, 4.334, 8.174], [8.95, 7.057, 16.248], [5.995, 3.208, 6.165], [0.04, 7.7, 5.71], [4.352, 5.691, 7.315], [0.867, 10.033, 10.758], [7.354, 8.171, 17.884], [7.597, 3.036, 6.06], [9.241, 5.176, 5.821], [5.025, 9.496, 10.212], [8.078, 0.941, 10.402], [6.144, 9.73, 14.578], [9.753, 3.099, 7.531], [4.026, 7.813, 18.113], [5.626, 4.54, 5.3], [3.855, 8.33, 7.615], [4.02, 8.399, 5.985], [4.667, 7.1, 5.249], [5.421, 1.825, 5.561], [1.115, 1.322, 7.741], [5.682, 2.408, 12.796], [2.792, 3.655, 7.576], [5.012, 0.698, 7.911], [2.661, 8.774, 8.637], [3.067, 4.83, 5.181], [3.472, 3.848, 12.104], [8.626, 5.834, 8.876], [2.094, 8.387, 19.533], [1.544, 3.733, 15.007], [2.285, 2.052, 23.818], [4.406, 2.503, 18.729], [3.961, 9.311, 19.666], [5.77, 0.28, 20.021], [7.535, 8.449, 23.391], [2.284, 5.863, 22.296], [0.535, 8.45, 23.394], [0.535, 3.199, 23.393], [7.535, 6.976, 22.003], [9.162, 0.38, 20.198], [0.534, 9.701, 21.809], [2.154, 3.063, 19.998], [0.536, 1.728, 22.003], [5.786, 7.304, 23.817], [0.535, 4.451, 21.811], [5.842, 1.212, 17.994], [9.283, 9.743, 23.764], [2.312, 1.165, 16.508], [5.693, 5.434, 20.175], [5.552, 0.044, 15.899], [9.284, 2.052, 23.817], [9.704, 3.307, 19.246], [4.036, 8.449, 23.394], [7.534, 1.726, 22.003], [2.494, 1.656, 18.468], [5.784, 5.863, 22.295], [2.161, 8.819, 16.083], [2.364, 0.318, 20.118], [2.353, 5.964, 16.241], [7.412, 8.866, 15.16], [2.284, 7.302, 23.819], [8.008, 4.287, 15.609], [5.784, 0.614, 22.293], [9.285, 7.302, 23.819], [0.461, 0.733, 18.371], [9.447, 5.696, 20.157], [4.033, 4.449, 21.812], [0.465, 9.601, 19.647], [7.534, 9.7, 21.807], [2.034, 7.471, 17.563], [4.033, 9.699, 21.81], [7.191, 2.484, 18.937], [2.282, 9.744, 23.767], [2.284, 0.614, 22.294], [0.535, 6.977, 22.004], [9.285, 0.614, 22.292], [5.784, 2.053, 23.818], [5.784, 4.495, 23.769], [9.157, 1.932, 16.529], [7.577, 5.705, 18.23], [7.534, 3.198, 23.394], [4.035, 1.727, 22.004], [3.981, 3.898, 15.524], [4.034, 6.976, 22.007], [7.532, 4.45, 21.81], [2.282, 4.494, 23.77], [5.756, 6.764, 18.496], [9.285, 5.863, 22.294], [7.436, 9.447, 19.714], [0.07, 7.486, 10.84], [6.471, 1.163, 9.907], [3.497, 10.247, 15.692], [3.894, 4.283, 19.654], [9.284, 4.492, 23.767], [5.778, 8.22, 19.956], [9.032, 1.602, 18.555], [5.785, 9.744, 23.767], [0.758, 4.548, 19.609], [9.287, 6.954, 18.401], [4.035, 3.198, 23.395], [10.134, 5.324, 14.818], [6.472, 2.466, 16.412], [1.748, 5.387, 10.73], [0.175, 8.554, 17.834], [4.017, 0.052, 18.033], [0.207, 10.369, 16.045], [5.871, 4.601, 16.228], [9.106, 1.336, 9.173], [4.743, 2.391, 10.927], [3.116, 2.749, 13.892], [4.701, 5.103, 17.937], [4.227, 8.44, 11.961], [3.122, 0.713, 14.08], [9.199, 8.372, 19.863], [8.65, 8.648, 9.32], [7.746, 4.313, 19.737], [0.521, 5.98, 18.119], [7.602, 0.14, 18.065], [8.041, 2.086, 14.235]]}, "structure_after_r2SCAN": {"cell_angstrom": [10.5, 10.5, 29.0], "elements": "O O O O O Si O Si O O O O Si O Si O Si O Si O O O O Si O Si Si Si O Si O O O Si O Si Si O Si Si O O Si O O Si O Si O O O O O O O Si Si O O O O Si O O O O O O Si O O Si O O O O Hf O Hf Hf Hf Hf O O O O O O O Hf O O O O O O Hf O Hf Hf O O O O O O Hf O O O O Hf O Hf O O O Hf O Hf O O O O Hf O O O O O Hf Hf Hf O O Hf Hf O O Hf O Hf Hf Hf Sr O O O O Sr Yb O Yb Yb O Yb O O Yb Yb O O O", "tags": "1110100010101001100111111110100100011111110100100011001110100000010000101121112222212122212111212212111121221121212122222211221222121111121121121111111111111111111", "positions_angstrom": [[3.168, 5.556, 19.753], [6.851, 6.651, 15.941], [5.447, 8.736, 13.922], [7.817, 4.798, 7.946], [10.29, 5.388, 12.46], [1.522, 1.25, 6.196], [5.402, 3.393, 7.69], [4.64, 0.647, 6.327], [8.173, 1.99, 11.489], [2.52, 8.545, 5.376], [4.161, 4.388, 9.782], [1.077, 5.396, 6.676], [5.825, 10.269, 9.051], [9.558, 6.74, 7.908], [8.636, 4.002, 6.79], [0.89, 2.031, 9.926], [8.156, 7.618, 15.994], [3.071, 0.876, 6.082], [10.462, 2.067, 8.549], [2.778, 3.667, 17.422], [2.499, 7.967, 9.995], [2.695, 10.366, 9.058], [4.188, 6.43, 11.614], [0.24, 5.748, 11.015], [3.112, 1.353, 11.121], [1.378, 8.455, 11.156], [7.337, 1.637, 12.853], [1.106, 8.886, 6.093], [7.17, 0.045, 13.116], [4.436, 5.568, 5.694], [0.708, 10.421, 5.633], [8.429, 9.948, 10.756], [4.964, 9.688, 5.693], [10.241, 6.297, 6.488], [1.336, 2.779, 5.59], [8.509, 2.64, 15.485], [3.382, 5.13, 11.202], [7.032, 9.479, 8.351], [3.07, 4.27, 15.911], [1.922, 0.737, 10.229], [9.779, 5.12, 9.813], [7.742, 6.867, 9.674], [2.011, 4.146, 6.222], [2.185, 8.363, 12.512], [1.316, 8.785, 7.72], [4.153, 4.334, 8.174], [9.662, 7.057, 15.989], [5.995, 3.208, 6.165], [0.04, 7.7, 5.71], [4.352, 5.691, 7.315], [0.965, 10.025, 10.851], [8.019, 8.127, 17.58], [7.597, 3.036, 6.06], [9.241, 5.176, 5.821], [5.024, 9.516, 10.23], [8.129, 0.93, 10.28], [6.751, 9.601, 14.355], [9.753, 3.099, 7.531], [4.73, 7.723, 17.826], [5.626, 4.54, 5.3], [3.855, 8.33, 7.615], [4.02, 8.399, 5.985], [4.667, 7.1, 5.249], [5.421, 1.825, 5.561], [1.115, 1.322, 7.741], [5.846, 2.288, 12.714], [2.792, 3.655, 7.576], [5.012, 0.698, 7.911], [2.661, 8.774, 8.637], [3.067, 4.83, 5.181], [3.667, 3.823, 12.121], [8.626, 5.834, 8.876], [2.807, 8.311, 19.252], [2.035, 3.635, 14.816], [3.026, 1.953, 23.477], [5.086, 2.421, 18.426], [4.667, 9.221, 19.35], [6.478, 0.194, 19.7], [8.275, 8.35, 23.05], [3.024, 5.764, 21.954], [1.275, 8.351, 23.052], [1.275, 3.1, 23.052], [8.276, 6.877, 21.662], [9.928, 0.314, 19.85], [1.274, 9.602, 21.468], [2.882, 2.961, 19.685], [1.276, 1.629, 21.662], [6.526, 7.205, 23.476], [1.276, 4.352, 21.469], [6.526, 1.138, 17.738], [10.023, 9.644, 23.423], [3.136, 1.224, 16.061], [6.417, 5.334, 19.843], [6.228, -0.054, 15.669], [10.024, 1.953, 23.476], [10.428, 3.225, 18.847], [4.776, 8.35, 23.053], [8.274, 1.628, 21.662], [3.183, 1.594, 18.134], [6.524, 5.764, 21.954], [2.854, 8.729, 15.899], [3.053, 0.242, 19.783], [3.017, 5.884, 15.942], [8.066, 8.766, 14.842], [3.025, 7.204, 23.478], [8.586, 4.24, 15.438], [6.524, 0.515, 21.951], [10.025, 7.203, 23.477], [1.195, 0.637, 17.956], [10.188, 5.599, 19.841], [4.773, 4.35, 21.471], [1.191, 9.546, 19.322], [8.274, 9.601, 21.466], [2.739, 7.341, 17.33], [4.773, 9.6, 21.469], [7.924, 2.379, 18.632], [3.022, 9.645, 23.426], [3.024, 0.515, 21.952], [1.275, 6.878, 21.663], [10.025, 0.515, 21.951], [6.525, 1.954, 23.477], [6.524, 4.396, 23.428], [9.733, 1.819, 16.163], [8.311, 5.706, 17.978], [8.275, 3.1, 23.052], [4.775, 1.628, 21.663], [4.506, 3.748, 15.248], [4.774, 6.876, 21.666], [8.273, 4.351, 21.469], [3.022, 4.395, 23.429], [6.468, 6.68, 18.199], [10.025, 5.764, 21.953], [8.146, 9.361, 19.388], [0.124, 7.456, 10.783], [6.515, 1.126, 9.842], [4.186, 10.098, 15.47], [4.62, 4.192, 19.347], [10.024, 4.393, 23.425], [6.49, 8.144, 19.639], [9.752, 1.508, 18.202], [6.525, 9.646, 23.425], [1.478, 4.434, 19.28], [10.012, 6.887, 18.137], [4.775, 3.099, 23.053], [10.697, 5.239, 14.688], [7.024, 2.436, 16.187], [1.829, 5.335, 10.731], [0.901, 8.45, 17.57], [4.666, -0.02, 17.732], [0.837, 10.128, 15.688], [6.387, 4.544, 15.836], [9.116, 1.252, 9.017], [4.846, 2.415, 10.851], [3.52, 2.401, 13.828], [5.396, 5.026, 17.62], [4.283, 8.505, 12.052], [3.683, 0.278, 13.722], [9.904, 8.31, 19.563], [8.685, 8.637, 9.257], [8.474, 4.225, 19.395], [1.218, 5.894, 17.821], [8.303, 0.066, 17.762], [8.365, 2.133, 13.965]]}, "run_times": ["melt and quench of 2 cells with the learned potential PET-MAD, 64 runs (163 atoms): 2,283 to 5,986 s each on 4 vCPUs (AMD EPYC, Intel Xeon).", "r²SCAN relaxation in VASP, 127 runs (163 atoms): 1,312 to 5,011 s each on 16 vCPUs (AMD EPYC, Intel Xeon).", "HSE06 single point in VASP, 4 runs (163 atoms): 970 to 1,998 s each on 16 vCPUs (AMD EPYC)."]}